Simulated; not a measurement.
{"formula": "Tl2Te3", "space_group": "Cc", "property": "effective masses", "method": {"name": "r²SCAN+rVV10 without spin–orbit coupling or phonons, as the bare bands' conductivity masses, averaged over each edge's carriers at 300 K", "program": "The DFT code and BoltzTraP2 26.3.1", "known_error": "Without spin–orbit coupling, masses in compounds of Tl, Pb, Bi, Po or At can be far off, and in our tests on two lead chalcogenides were about four times the measured ones or more."}, "notes": ["A carrier's mass is the harmonic mean over directions.", "The distance to the next band is the least at one k-point, among the states within 0.1 eV of the edge.", "Spin–orbit coupling on its heavy atoms can change the masses markedly.", "Coordinates of k are in the reciprocal axes of the conventional cell.", "The remaining notes are on the crystal's structure and ground state.", "Without spin–orbit coupling, a narrow gap in r²SCAN+rVV10 of a compound of Sb, Te, Hg or Tl can be too wide as well as too narrow.", "With spin–orbit coupling a gap in r²SCAN+rVV10 is usually too narrow, so it needn't be nearer the real one than the gap without."], "values": {"electron_mass_mₑ": 0.62, "electron_masses_by_direction_mₑ": {"along b": 0.52, "at 10° from c": 0.55, "at 10° from the normal to the bc plane": 0.88}, "electron_density_of_states_mass_mₑ": 0.98, "effective_density_of_conduction_states_at_300_K_per_cm3": 2.4e+19, "conduction_bottom_at": "near k = (0, 0.44, 0)", "distance_to_the_next_conduction_band_eV": 0.47, "hole_mass_mₑ": 0.41, "hole_masses_by_direction_mₑ": {"at 16° from the normal to the ab plane": 0.28, "along b": 0.36, "at 16° from a": 1.0}, "hole_density_of_states_mass_mₑ": 0.72, "effective_density_of_valence_states_at_300_K_per_cm3": 1.5e+19, "valence_top_at": "near k = (0.42, 0, −0.56)", "distance_to_the_next_valence_band_eV": 0.2}, "structure": {"cell": {"a": 12.005, "b": 6.732, "c": 10.298, "beta": 123}, "sites": [["Tl", "4a", 0, 0.0127, 0], ["Tl", "4a", 0.0747, 0.4112, 0.7403], ["Te", "4a", 0.266, 0.2326, 0.5206], ["Te", "4a", 0.2852, 0.3537, 0.1375], ["Te", "4a", 0.3308, 0.0511, 0.8013]], "relaxed_in": "r²SCAN+rVV10", "starting_structure": "a calculated one from the Materials Project"}, "ground_state": {"method": "r²SCAN+rVV10", "program": "dft", "energy_above_hull_meV_per_atom": 43, "magnetic_order": "none"}, "notes_on_the_results": {"notes": ["The remaining notes are on the crystal's structure and ground state.", "The crystal lies 43 meV per atom above another structure of this formula, one from the Materials Project in space group C2/c."]}, "run_times": {"this_property": ["r²SCAN+rVV10 single point with band energies, 6 runs (10 atoms, 60 k-points): from 15 s (bands at 46 k-points) to 36 s (bands at 277 k-points) on 16 vCPUs (AMD EPYC), summing to 2.9 min.", "r²SCAN+rVV10 single point with band energies (10 atoms, 60 k-points, bands at 2 k-points): 19 s on 4 vCPUs (AMD EPYC).", "BoltzTraP2, band interpolation and Boltzmann transport (10 atoms, 5 bands, 787 irreducible k-points): 31 s on 4 vCPUs (AMD EPYC).", "Together these used 49 vCPU-minutes."]}}